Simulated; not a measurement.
{"formula": "KAgSe", "space_group": "P4/nmm", "property": "band gap", "method": {"name": "HSE06, without phonons or spin–orbit coupling, but for the values that name the coupling", "program": "dft", "known_error": "In our tests on 80 compounds of Cu or Ag, HSE06 missed the measured gap by 0.35 eV on average, and was usually too narrow."}, "notes": ["The remaining notes are on the crystal's structure and ground state.", "A real form can lie above another if it is made at high pressure or temperature. DFT can also misrank two forms, as r²SCAN puts rutile above anatase, and hcp Co above bcc."], "caution": "The crystal's structure or ground state is in some doubt; see the notes after the results.", "structure": {"origin_choice": 2, "cell": {"a": 4.463, "c": 7.643}, "sites": [["K", "2c", 0.25, 0.25, 0.34], ["Ag", "2a", 0.75, 0.25, 0], ["Se", "2c", 0.25, 0.25, 0.7808]], "relaxed_in": "r²SCAN+rVV10", "starting_structure": "a measured one from the Crystallography Open Database"}, "values": {"band_gap_eV": 1.43, "gap_type": "direct", "valence_top_at": "Γ", "conduction_bottom_at": "Γ", "least_direct_gap_eV": 1.43, "band_gap_with_spin_orbit_eV": 1.36}, "ground_state": {"method": "r²SCAN+rVV10", "program": "dft", "energy_above_hull_meV_per_atom": 8, "band_gap_eV": 0.91, "magnetic_order": "none"}, "notes_on_the_results": {"notes": ["The gap with spin–orbit coupling is HSE06's, less the 0.07 eV that the coupling takes from the gap in r²SCAN on this structure.", "The remaining notes are on the crystal's structure and ground state.", "The crystal lies 8 meV per atom above another structure of this formula, one built by analogy with a form of KCuSe, in space group P6_3/mmc."]}, "run_times": {"this_property": ["HSE06 single point with band energies (6 atoms, 108 k-points, bands at 1 k-point): 23 s on 16 vCPUs (AMD EPYC).", "r²SCAN single point, 2 runs (6 atoms): 6 s (75 k-points) and 10 s (294 k-points) on 4 vCPUs (AMD EPYC).", "r²SCAN single point with band energies, 4 runs (6 atoms, 150 k-points): from 8 s (bands at 4 k-points) to 16 s (bands at 97 k-points) on 4 vCPUs (AMD EPYC), summing to 41 s.", "r²SCAN+SOC single point with band energies (6 atoms, 100 k-points, with a search for the band edges over many further k-points): 9 s on 16 vCPUs (AMD EPYC).", "Together these used 12 vCPU-minutes.", "Of these, the runs added for a study of the band edges with spin–orbit coupling (methods run: r²SCAN, r²SCAN+SOC) used 6.2 vCPU-minutes.", "A calculation may also rest on runs that weren't added for it."]}}